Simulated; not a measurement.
{"formula": "Zr4CoAg", "space_group": "P4/mcc", "property": "electric field gradients and quadrupole couplings", "method": {"name": "r²SCAN", "program": "dft", "known_error": "In our tests on 74 crystals, 83 quadrupole couplings of various elements lay typically 10% from the measured ones, and within 25% four times in five, though small ones can be far off."}, "notes": ["The gradients are for atoms at rest. Vzz is the tensor's principal value of largest size. A coupling is the size of eQVzz/h, for the isotope's tabulated quadrupole moment Q (Stone, IAEA, INDC(NDS)-0833, 2021).", "The remaining notes are on the crystal's structure and ground state.", "r²SCAN puts the magnetic metals Cr, Fe and Co too low in energy beside many of their compounds, so one that has been made can seem unstable, most of all where that element is among its competing phases."], "caution": "Some of these results are doubtful; see the notes after them.", "structure": {"cell": {"a": 6.613, "c": 5.454}, "sites": [["Zr", "8m", 0.1442, 0.3193, 0], ["Co", "2a", 0, 0, 0.25], ["Ag", "2c", 0.5, 0.5, 0.25]], "relaxed_in": "r²SCAN", "starting_structure": "a calculated one from the Alexandria database"}, "values": {"sites": {"Zr": {"Vzz_1e21_V_per_m2": 7.12, "asymmetry": 0.6, "isotope": "91Zr", "quadrupole_coupling_size_MHz": 30.3, "highest_NQR_line_MHz": 8.57}, "Co": {"Vzz_1e21_V_per_m2": -0.41, "asymmetry": 0.0, "Vzz_axis": "along c (towards a neighbouring Co)", "isotope": "59Co", "quadrupole_coupling_size_MHz": 4.19, "highest_NQR_line_MHz": 0.899}, "Ag": {"Vzz_1e21_V_per_m2": -2.99, "asymmetry": 0.0}}}, "ground_state": {"method": "r²SCAN", "program": "dft", "energy_above_hull_meV_per_atom": 65, "magnetic_order": "none"}, "notes_on_the_results": {"notes": ["By Löwdin's projections, Co's d orbitals hold 7.89 electrons, and dxy + dx²−y² − (dxz + dyz)/2 − dz² is +0.04, with z along the axis of Vzz. These counts move charge from anions to cations, so they compare only between sites with like neighbours, and to about 0.03 electron. A positive imbalance makes Vzz more positive, but uneven p orbitals, which aren't counted, often outweigh it.", "At Zr and Ag, a coarser mesh of k-points may change the gradient by up to a quarter, or by 0.04 × 10²¹ V/m² where it is small."]}, "run_times": {"this_property": ["r²SCAN single point with electric field gradients (12 atoms, 768 k-points): 15 s on 16 vCPUs (Intel Xeon).", "r²SCAN single point with electric field gradients (12 atoms, 360 k-points): 48 s on 4 vCPUs (Intel Xeon).", "r²SCAN single point (12 atoms, 360 k-points): 33 s on 4 vCPUs (AMD EPYC).", "Together these used 9.4 vCPU-minutes."]}}